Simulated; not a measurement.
{"formula": "Cs2Cd3Br8", "space_group": "C2/m", "property": "refractive index and optical absorption", "method": {"name": "r²SCAN+rVV10 by independent particles, moved to HSE06's gap, without excitons, local fields, phonons or spin–orbit coupling", "program": "dft", "known_error": "In our tests on 54 crystals with direct gaps over 1.2 eV, it missed the refractive index measured below the gap by 3% on average, while Abbe numbers were about a quarter too high, and absorption near the edge was often only half the measured."}, "notes": ["The onsets rest on HSE06's gap, which is too narrow in such halides, and leave out excitons, which lower a real edge and so take back part of that error. In our tests on five, that gap lay from 1.5 eV under the measured edge of absorption to 0.3 above it.", "The remaining notes are on the crystal's structure and ground state.", "The gap of a halide in r²SCAN+rVV10 is typically 25 to 35% too narrow, by our tests."], "structure": {"cell": {"a": 17.21, "b": 8.149, "c": 7.131, "beta": 106.63}, "sites": [["Cs", "4i", 0.2593, 0, 0.8289], ["Cd", "2a", 0, 0, 0], ["Cd", "4h", 0, 0.2591, 0.5], ["Br", "4i", 0.0945, 0, 0.3965], ["Br", "4i", 0.3956, 0, 0.5478], ["Br", "8j", 0.09, 0.2382, 0.8874]], "relaxed_in": "r²SCAN+rVV10", "starting_structure": "a calculated one from the Alexandria database"}, "values": {"refractive_index_at_long_wavelengths": 1.8, "electronic_permittivity": 3.23, "refractive_index_at_589_nm": 1.84, "birefringence_at_long_wavelengths": 0.005, "birefringence_at_589_nm": 0.006, "abbe_number": 28, "onset_of_direct_absorption_at_1_per_μm_eV": 4.38, "onset_above_band_gap_eV": 0.24, "onset_of_direct_absorption_at_10_per_μm_eV": 5.24, "direct_absorption_at_589_nm_per_μm": 0, "efficiency_of_an_ideal_solar_cell_0.5_μm_thick_by_direct_absorption_percent": 0.0}, "ground_state": {"method": "r²SCAN+rVV10", "program": "dft", "energy_above_hull_meV_per_atom": 57, "magnetic_order": "none"}, "notes_on_the_results": {"notes": ["Every transition is moved up by 0.65 eV, which makes the least direct gap 4.20 eV, as in HSE06. The band gap in HSE06 is 4.14 eV, and without phonons nothing is absorbed between the two.", "The transition across r²SCAN+rVV10's least direct gap, at Γ, is forbidden or nearly so: its Kane energy 2|p|²/m is under 0.01 eV. The first transition at that point whose mean Kane energy is 1 eV or more lies 0.17 eV higher.", "Some polarisation reaches 1 per μm at 4.36 eV, and at 4.63 eV all of them do, a spread of 0.27 eV. The first polarisation lies at 3° from c and the last perpendicular to the bc plane, 88° apart.", "Up to 11 eV, the mean ε₂, smoothed by 0.1 eV, has a peak of 4.8 at 7.5 eV."]}, "run_times": {"this_property": ["HSE06 single point with band energies (13 atoms, 15 k-points, bands at 7 k-points): 32 s on 16 vCPUs (Intel Xeon).", "r²SCAN+rVV10 single point with independent-particle optics (13 atoms, 48 k-points, 148 bands, k·p interpolation between the k-points): 83 s on 4 vCPUs (Intel Xeon).", "r²SCAN+rVV10 single point with independent-particle optics (13 atoms, 48 k-points, 1 k-point for the optics, 38 empty bands): 84 s on 4 vCPUs (Intel Xeon).", "Together these used 20 vCPU-minutes."]}}